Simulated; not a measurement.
{"what": "Modifying a surface, as before an etch: H replaced by Br, on Ge(110), with one H on each top Ge atom", "coverage": "9 exchanges in the cell, which is 6.6 per nm², or 3/2 for each (1×1) cell of the unreconstructed face", "series": "The coverage changes, through 1, 3, 6, 9 and 12 in the cell.", "method": "Plane-wave PAW DFT in our DFT code, with a smooth cutoff centred on 570 eV, a Γ-centred 3×3 mesh, a dipole correction, and Gaussian smearing of 0.02 eV, extrapolated to zero. Slabs and gases were relaxed in r²SCAN+rVV10. RPBE, rev-vdW-DF2 and HSE06 are single points on the r²SCAN+rVV10 structures and lattice, and of those only rev-vdW-DF2 has dispersion. The cell keeps the untreated lattice, so a modified layer can be strained. Energies have no zero-point, thermal or spin–orbit terms, and none is a barrier. Each slab's energy had a search for lower electronic states, spin-polarised ones included (a lighter one in HSE06). Each gas is the lowest of a few shapes, in each functional's own lowest spin, which needn't be the measured ground state.", "starting_surface": "Ge₆₀H₂₄, over 135.8 Å². The slab was cut from the bulk crystal, with 5 atomic layers and an H-capped back. The lowest layer and its H are held.", "search": "Basin hopping with short anneals, on the learned potentials PET-MAD-XS and PET-MAD-S (1.6), which have no spin, tried 11,331 structures, with the added atoms on the surface, in its bonds and beneath it. From the lowest, 200 more were tried on another learned potential. The lowest structures on like materials, at a lower coverage (repeated at other sites) and with other added elements were also tried here, first on a learned potential. The surface's own atoms could move, but none was added or lost beyond the exchange, which fixes only the net composition. A structure didn't count if a molecule had come off (but for a hydride that hydrogen bonds hold), if two like added atoms had bonded, if one lay among the held atoms, or if it stood over 6 Å above the starting top. DFT calculated 20 of them and relaxed 14, with PET-MAD-S choosing the optimiser's steps. The lowest in this cell needn't be the real surface's form, nor one that it can reach.", "known_errors": "This kind's check against measurements passed for structures, and missed for energies and levels. In r²SCAN+rVV10, 25 bond lengths of adatoms on metals, Si and Ge were off by a mean 1.3% (0.03 Å), and the commonest site was right in all 30 layers, though for I on Ni(100) the lowest structure was a rebuilt one, and not the measured overlayer. It overbound H, O, Cl and I on metals by a mean 12% of the bond to the free atom (0.41 eV in 14 cases, against a mark of 8%), and by 28% in the four with a halogen. On those 14, rev-vdW-DF2 erred by 12% and RPBE by 5%. They take the lowest calculated coverage, which can be below the measured one. In r²SCAN+rVV10, eight changes of a work function, ionisation energy or electron affinity were off by a mean 38% (0.51 eV, against a mark of 25%), and 11 of 12 measured signs were right. The largest error was 87% (2.6 eV), for O on diamond, where the search found a rebuilt layer that the real surface needn't have. No binding energy was checked on a semiconductor. Against nine measured enthalpies of reactions among main-group gases, the bare electronic energies were off by a mean 2% (0.16 eV) in r²SCAN+rVV10, 8% in RPBE, 5% in rev-vdW-DF2 and 2% in HSE06. Against four of tungsten's fluorides, which also lack spin–orbit coupling, r²SCAN+rVV10 overbound by a mean 7% (0.9 eV). Removal energies haven't been checked against measurements, and aren't etch rates. They can jump by several eV between coverages, with how well the hole heals. Of about 1,600 whose remaining atoms another calculation also reached, a fifth were over 10% lower with the rest in its lowest known form. RPBE's removal energies can be far below the others'. In one test each on Si, TiN and HfO₂, relaxing the slabs in RPBE at its own volume raised them by 1, 5 and 19% (up to 0.65 eV), which closed under a fifth of that difference. A second search, twice as hard and from another seed, ended over 0.05 eV a cell above or below the first in 3 of 78 plain overlayers, and in 33 of 76 rebuilt layers. Those 33 differed by a median 3% of the mean reaction energy (0.04 eV), and four by over 10%. On the same structures and one k-point, VASP differed from our DFT code by a mean 0.7% in both 173 reaction energies (0.01 eV) and 100 removal energies (0.03 eV).", "lowest_structure_in_r²SCAN+rVV10": "The added atoms lie on the surface, and break none of its back bonds.", "reaction_energies_eV (negative is downhill)": [{"reaction": "H(surface) + HBr(g) → Br(surface) + H₂(g)", "mean_from_the_starting_surface": {"r²SCAN+rVV10": -0.72, "RPBE": -0.37, "rev-vdW-DF2": -0.72, "HSE06": -0.45}, "methods_on_its_sign": "they agree", "mean_from_6_to_9_in_the_cell": {"r²SCAN+rVV10": -0.45, "RPBE": -0.1, "rev-vdW-DF2": -0.46, "HSE06": -0.16}}, {"reaction": "H(surface) + 1/2 Br₂(g) → Br(surface) + 1/2 H₂(g)", "mean_from_the_starting_surface": {"r²SCAN+rVV10": -1.24, "RPBE": -0.85, "rev-vdW-DF2": -1.17, "HSE06": -0.99}, "methods_on_its_sign": "they agree"}], "taking_off_an_atom": {"about": "The energy to take one atom of the surface into the gas, alone or with ligands from within 5 Å. PET-MAD-S ranked up to 12 unlike atoms that have enough within that reach, mostly with only their own and the nearest others, and DFT relaxed what the easiest of those left behind. That had no further search, so each value is an upper bound on its reaction's energy in this cell. A lone atom was taken from a modified site. Bonds and moves are net changes, since a like atom can drop into the hole. Only these products were tried.", "from_this_surface": [{"leaves_as": "GeBr(g)", "its_unpaired_electrons_in_r²SCAN+rVV10": 1, "energy_eV": {"r²SCAN+rVV10": 4.03, "RPBE": 2.21, "rev-vdW-DF2": 3.21, "HSE06": 3.59}, "methods_on_the_sign": "they agree", "bonds_cut": {"Ge–Ge": 3}, "net_bonds_gained_by_the_rest": {"Ge–Ge": 2}, "its_ligands": "It had 1 of its 1 ligand already.", "atoms_tried": 8, "largest_move_of_the_rest_Å": 1.35, "doubts": ["Some of these results are doubtful; see the notes after them."], "notes_on_the_results": {"doubts": ["It has little or no gap in r²SCAN+rVV10, and the mesh was chosen for a slab with one."]}}, {"leaves_as": "GeBr₂(g)", "its_unpaired_electrons_in_r²SCAN+rVV10": 0, "energy_eV": {"r²SCAN+rVV10": 2.85, "RPBE": 0.42, "rev-vdW-DF2": 1.78, "HSE06": 2.13}, "methods_on_the_sign": "they agree", "bonds_cut": {"Ge–Ge": 3, "Ge–Br": 1}, "net_bonds_gained_by_the_rest": {"Ge–Ge": 2}, "its_ligands": "It had 1 of its 2 ligands, and took 1 from other atoms.", "atoms_tried": 6, "largest_move_of_the_rest_Å": 1.24, "doubts": ["Some of these results are doubtful; see the notes after them."], "notes_on_the_results": {"doubts": ["It has little or no gap in r²SCAN+rVV10, and the mesh was chosen for a slab with one."]}}, {"leaves_as": "GeBr₄(g)", "its_unpaired_electrons_in_r²SCAN+rVV10": 0, "energy_eV": {"r²SCAN+rVV10": 3.31, "RPBE": 0.44, "rev-vdW-DF2": 2.23, "HSE06": 2.23}, "methods_on_the_sign": "they agree", "bonds_cut": {"Ge–Ge": 3, "Ge–Br": 3}, "net_bonds_gained_by_the_rest": {"Ge–Ge": 1, "Ge–Br": 1}, "its_ligands": "It had 1 of its 4 ligands, and took 3 from other atoms.", "atoms_tried": 4, "largest_move_of_the_rest_Å": 1.55}], "from_the_starting_surface": [{"leaves_as": "GeH(g)", "its_unpaired_electrons_in_r²SCAN+rVV10": 1, "energy_eV": {"r²SCAN+rVV10": 5.27, "RPBE": 4.0, "rev-vdW-DF2": 4.51, "HSE06": 5.09}, "methods_on_the_sign": "they agree", "bonds_cut": {"Ge–Ge": 3}, "net_bonds_gained_by_the_rest": {"Ge–Ge": 2}, "its_ligands": "It had 1 of its 1 ligand already.", "atoms_tried": 2, "largest_move_of_the_rest_Å": 1.29, "doubts": ["Some of these results are doubtful; see the notes after them."], "notes_on_the_results": {"doubts": ["It has little or no gap in r²SCAN+rVV10, and the mesh was chosen for a slab with one."]}}]}, "the_modified_layer": {"about": "All in r²SCAN+rVV10, as means over each group. For the surface's own atoms, two numbers are the values before and after the modification. Bonds are judged by distance. A back bond joins two of the starting surface's atoms, other than H and terminal groups, and counts as broken once it's 25% longer or another atom has gone into it. ICOHP (more negative for a stronger covalent bond, and not a bond energy) and the bond order ICOBI come from our DFT code's own, still provisional projection, and compare only between bonds of the same elements. Bader's charges are left out where their basins are in doubt. Löwdin's depend on the projection, and show only trends.", "added_atoms": [{"atoms": "9 Br, bonded to 1 Ge", "height_over_those_Å": 2.1, "Bader_charge_e": -0.42, "Löwdin_charge_e": -0.15, "Br–Ge": {"length_Å": 2.315, "ICOHP_eV": -5.73, "ICOBI": 0.92}}], "lowest_and_highest_added_atom_over_the_starting_top_Å": [0.64, 0.99], "mean_distance_to_the_nearest_like_added_atom_Å": {"Br": 3.72}, "the_surface's_atoms": [{"atoms": "9 Ge, bonded to 1 Br of the added atoms", "rise_Å": -0.02, "Bader_charge_e": [0.31, 0.39], "change_of_Löwdin_charge_e": 0.14, "back_bonds_an_atom": {"before": 3.0, "kept": 3.0}, "kept_back_bonds": {"to": "Ge", "length_Å": [2.433, 2.426], "ICOHP_eV": [-5.32, -5.3], "ICOBI": [0.921, 0.861]}}], "broken_back_bonds_in_the_cell": 0}, "levels_eV": {"about": "The edges are the highest filled and lowest empty levels on the mesh, from the vacuum over the top face. The whole slab's are often states of its untreated back, so the upper half's take only levels with a third or more of their weight above about the starting slab's middle, and can jump by 1 eV or more as a level crosses that share. They are a thin slab's, which may be surface states, and aren't the bulk's ionisation energy or electron affinity.", "edges": {"r²SCAN+rVV10": {"before": {"whole_slab": [-4.43, -3.41], "upper_half": [-4.43, -3.41]}, "after": {"whole_slab": [-5.7, -4.69], "upper_half": [-5.7, -4.69]}}, "HSE06": {"before": {"whole_slab": [-4.59, -3.19], "upper_half": [-4.59, -3.19]}, "after": {"whole_slab": [-5.92, -4.52], "upper_half": [-5.92, -4.52]}}}, "rise_of_the_vacuum_level_over_the_held_atoms'_potential": {"r²SCAN+rVV10": 1.31, "RPBE": 1.19, "rev-vdW-DF2": 1.21, "HSE06": 1.36}}, "other_structures": {"others_that_r²SCAN+rVV10_relaxed_to_within_0.01_to_0.2_eV_a_cell": 0, "some_with_other_sites_or_bonds (which needn't be the next lowest)": [{"r²SCAN+rVV10_energy_above_this_one_eV_a_cell": 0.37, "added_atoms": "9 Br bonded to 1 Ge. Broken bonds of the surface's own: 3. New ones: 3."}]}, "structure": {"about": "Relaxed in r²SCAN+rVV10, in Cartesian Å, and without its 48 deepest atoms.", "cell": [[12.0, 0.0, 0.0], [0.0, 11.313, 0.0], [0.0, 0.0, 30.0]], "added": ["Br 10.00 0.95 13.44", "Br 2.00 0.95 13.44", "Br 6.00 0.95 13.44", "Br 8.00 9.29 13.27", "Br 4.00 9.29 13.27", "Br 0.00 9.30 13.27", "Br 2.00 5.76 13.09", "Br 6.00 5.76 13.09", "Br 10.00 5.76 13.09"], "others": ["H 8.00 3.81 12.38", "H 0.00 3.81 12.38", "H 4.00 3.81 12.38", "Ge 10.00 1.60 11.21", "Ge 2.00 1.60 11.21", "Ge 6.00 1.60 11.21", "Ge 4.00 8.35 11.18", "Ge 8.00 8.35 11.18", "Ge 0.00 8.35 11.18", "Ge 0.00 2.94 11.14", "Ge 8.00 2.94 11.14", "Ge 4.00 2.94 11.14", "Ge 6.00 6.99 11.11", "Ge 2.00 6.99 11.11", "Ge 10.00 6.99 11.11", "Ge 10.00 11.31 9.33", "Ge 2.00 11.31 9.33", "Ge 6.00 11.31 9.33", "Ge 8.00 9.91 9.28", "Ge 4.00 9.91 9.28", "Ge 0.00 9.91 9.28", "Ge 0.00 4.25 9.12", "Ge 8.00 4.25 9.12", "Ge 4.00 4.25 9.12", "Ge 2.00 5.62 9.11", "Ge 6.00 5.62 9.11", "Ge 10.00 5.62 9.11"]}, "run_times": ["r²SCAN+rVV10 relaxation of the starting surface in our DFT code, with other functionals' single points (84 atoms): 1,181 s on 16 vCPUs (AMD EPYC).", "r²SCAN+rVV10 relaxations of a gas in our DFT code, with other functionals' single points, 7 runs (2 to 5 atoms): 29 to 864 s each on 8 vCPUs (AMD EPYC, Intel Xeon).", "relaxations with the treatment undone, on the learned potential PET-MAD-S (1.6): 65 s on 16 vCPUs (AMD EPYC 9755).", "r²SCAN+rVV10 relaxations of the surfaces that products leave behind, in our DFT code, with other functionals' single points (82 atoms): 1,580 s on 16 vCPUs (AMD EPYC).", "HSE06 single points in our DFT code, from r²SCAN+rVV10's states, 2 runs (84 atoms): 108 to 232 s each on one H100.", "a look for atoms to remove, on the learned potential PET-MAD-S (1.6): 17 s on 16 vCPUs (Intel Xeon).", "basin hopping on the learned potentials PET-MAD-XS and PET-MAD-S (1.6), 2 runs (84 atoms): 1,324 to 1,910 s each on 16 vCPUs (AMD EPYC).", "random changes to structures, with no calculation: 7 s on 4 vCPUs (AMD EPYC).", "relaxations with a learned potential, and not DFT, 5 runs (84 atoms): 1 to 16 s each on one shared H100.", "r²SCAN+rVV10 relaxations of a coverage's candidates in our DFT code, with other functionals' single points (84 atoms): 3,160 s on 16 vCPUs (AMD EPYC).", "r²SCAN+rVV10 relaxations of the surfaces that products leave behind, in our DFT code, with other functionals' single points (79 atoms): 4,898 s on 32 vCPUs (AMD EPYC).", "a look for atoms to remove, on the learned potential PET-MAD-S (1.6): 34 s on 32 vCPUs (AMD EPYC 9755)."]}